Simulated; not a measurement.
{"formula": "PrScO3", "space_group": "Pnma", "property": "the electronic and static permittivities, Born charges and optical vibrations at Γ", "method": {"name": "the dielectric response, starting from the crystal as relaxed in r²SCAN+D3", "program": "our DFT code", "run_in": "r²SCAN+D3", "as_run": ["Our DFT code calculated the response to a field and the vibrations at Γ by perturbation theory in r²SCAN+D3, for the relaxed crystal."], "by_quantity": ["birefringence: r²SCAN+D3, of the electrons alone, at long wavelengths; in size", "refractive index: r²SCAN+D3, of the electrons alone, at long wavelengths"], "in_general": "Perturbation theory gives the electronic permittivity and, except in most magnets, the Born charges. Where it can't take the ground state's functional, another stands in. Harmonic vibrations give the ions' part. Against measurements, r²SCAN's electronic permittivity was typically 5% off (HSE06's 2%), at worst 31% high or 66% low, and the top frequency 3%. Across 120 crystals, r²SCAN's static permittivity was typically 4% off below 20, and 21% above. Our DFT code gives the electrons' response and force constants. A repeat uses VASP. Our own scripts take slopes where runs give only forces or Berry phases, impose symmetry and sum rules, find the modes, and apply Gonze and Lee's formulas.", "caveats": ["Our PAW files hold the 4f electrons of Pr in the core, as those of a trivalent ion, so its 4f moments and levels are left out unless a method treats that shell by name."]}, "notes": ["Our DFT code calculated the response to a field and the vibrations at Γ by perturbation theory in r²SCAN+D3, for the relaxed crystal."], "structure": {"cell": {"a": 5.794, "b": 8.027, "c": 5.603}, "sites": [["Pr", "4c", 0.0534, 0.25, 0.4858], ["Sc", "4a", 0, 0, 0], ["O", "4c", 0.4644, 0.25, 0.6026], ["O", "8d", 0.2022, 0.5545, 0.7014]], "relaxed_in": "r²SCAN+D3", "starting_structure": "a measured one from the Crystallography Open Database"}, "values": {"electronic_permittivity": 4.57, "static_permittivity": 23.2, "refractive_index": 2.137, "birefringence": 0.053, "lowest_optical_vibration_at_Γ_in_cm⁻¹": 94, "highest_vibration_at_Γ_without_the_longitudinal_shift_in_cm⁻¹": 679, "highest_vibration_at_Γ_with_the_longitudinal_shift_in_cm⁻¹": 679}, "notes_on_the_results": {"notes": ["Electronic permittivity ε∞, with the ions held: 4.60 along a, 4.44 along b and 4.66 along c, with a mean of 4.57. Well below the gap and above the vibrations, the mean gives a refractive index of 2.137, and the birefringence is 0.053.", "Born charges in e, as means over directions: Pr +4.00, Sc +4.00, O1 −2.69 (principal values −3.18, −2.86 and −2.02), O2 −2.66 (principal values −3.30, −2.48 and −2.20).", "Static permittivity, with the ions free and the cell held: 21.7 along a, 23.0 along b and 24.9 along c, with a mean of 23.2. Of the 18.6 that the ions add to the mean, 3.44 comes from the vibration at 174 cm⁻¹ (kinetic energy 54% O, 31% Pr and 15% Sc), 3.14 from that at 158 cm⁻¹ (63% O, 23% Pr and 14% Sc) and 2.04 from that at 198 cm⁻¹ (38% O, 37% Pr and 25% Sc). The lowest vibration that adds 0.1 or more is at 109 cm⁻¹ (82% Pr and 13% Sc), and adds 0.19. The polar vibrations' mean frequency, weighted by what each adds and taken over inverse squares, is 214 cm⁻¹.", "Optical vibrations at Γ, without the longitudinal shift, run from 94 to 679 cm⁻¹, and number 57. The lowest one's kinetic energy is 84% Pr and 11% O, and the highest one's 100% O. With the field that a long polar wave brings, the polar vibrations reach 665 cm⁻¹ at most, so the highest frequency is still the 679 of one that isn't polar."]}, "run_times": {"this_calculation": ["Our DFT code, r²SCAN+D3 DFPT Γ-point phonons, permittivity and Born charges with their ground state (20 atoms, 36 k-points, 144-point k-mesh for the field's response in a reduced basis): 3.3 min on 16 vCPUs (AMD EPYC)."]}}